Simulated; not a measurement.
{"formula": "Pt5Cu2Au", "space_group": "Pbam", "property": "Bader charges", "method": {"name": "r²SCAN, with Bader's analysis of the density", "program": "our DFT code", "known_error": "In our tests on over 100 crystals, our DFT code's and VASP's mean charges of an element differed by 0.01 e in the median, and by about 0.3 e at most, in perchlorates, where our DFT code's match a calculation with all the electrons."}, "notes": ["A Bader charge is not an oxidation state: in a salt it's usually smaller, and in an alloy it also counts how the atoms share the space.", "Our own script averages the atoms' charges, and gives any maximum of the density on a bond between two like atoms of a non-metal or metalloid to those atoms.", "Electrons between the atoms, as in an electride, count as an atom's unless the density has a maximum there.", "The values leave out spin–orbit coupling."], "structure": {"cell": {"a": 5.496, "b": 10.966, "c": 3.903}, "sites": [["Pt", "2a", 0, 0, 0], ["Pt", "4g", 0.0125, 0.2475, 0], ["Pt", "4h", 0.2411, 0.871, 0.5], ["Cu", "4h", 0.2451, 0.6245, 0.5], ["Au", "2c", 0, 0.5, 0]], "relaxed_in": "r²SCAN", "starting_structure": "a calculated one from the Alexandria database"}, "values": {"mean_charges_e": {"Pt": -0.18, "Cu": 0.5, "Au": -0.11}, "mean_basin_volumes_Å3": {"Pt": 16.2, "Cu": 10.1, "Au": 16.3}}, "ground_state": {"method": "r²SCAN", "program": "our DFT code", "energy_above_hull_meV_per_atom": 44, "magnetic_order": "none"}, "run_times": {"this_property": ["Our DFT code, r²SCAN single point with Bader charges (16 atoms, 378 k-points): 38 s on 16 vCPUs (Intel Xeon)."]}}